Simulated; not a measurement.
{"formula": "Ca2ZrSnO6", "space_group": "R3", "property": "orbital make-up of the electronic states", "method": {"name": "r²SCAN, with Löwdin's projections of the states", "program": "our DFT code", "known_error": "In our tests on 61 crystals, our DFT code and VASP agreed within 0.05 eV on a centre and 1 point on a share nine times in ten, but another choice of orbitals often changes a share by 10 to 60% of itself, and typically moves a centre by 0.1 eV, or by 0.3 for an early metal's d and 0.7 for a metal's p."}, "notes": ["Our DFT code projects the states on free atoms' orbitals, made orthogonal by Löwdin's method, and our own script averages over energy, so counts and shares are approximate.", "A shell's centre is the mean energy of the middle 80% of its filled states, over all its element's atoms, and its marks are the means around their 10% and 90% points. Its count includes its share of the bonds, so a formally empty shell has one too.", "What a shell has below the lowest energy that is counted, as in the 2s bands of N, O and F, is left out, so its count can be short.", "Energies are from the valence-band top, and states are counted down to −12 eV, or −17 for Sn 5s. A shell may have gaps between its marks, so its centre is a mean and needn't be a level. Weight in a distant band can pull a mark far out, and the centre too.", "The shares of the highest filled and the lowest empty state are means over any states that are degenerate with them. Those within 0.3 eV can differ, since a flatter band nearby can outweigh that state.", "The rest of the states lies in shells that aren't named, such as most elements' outer s, or in no orbital, as between the atoms. Most metals' empty p shells aren't projected on, so their neighbours' counts and shares take in part of that weight.", "The empty d shell of Ca is projected on for the shares, and not for the counts.", "The d shell of Ca is wide enough to take in part of the neighbours' states, so its weight in the filled states can be too high.", "These states are calculated without spin–orbit coupling, which would split Sn 5p.", "The remaining notes are on the crystal's structure and ground state.", "The gap in r²SCAN is typically 20 to 30% too narrow, by our tests."], "structure": {"cell": {"a": 5.631, "c": 14.148}, "sites": [["Ca", "3a", 0, 0, 0], ["Ca", "3a", 0, 0, 0.4991], ["Zr", "3a", 0, 0, 0.2274], ["Sn", "3a", 0, 0, 0.7259], ["O", "9b", 0.0771, 0.344, 0.799], ["O", "9b", 0.0805, 0.732, 0.3002]], "relaxed_in": "r²SCAN", "starting_structure": "a calculated one from the Alexandria database"}, "values": {"filled_shells": {"Zr 4d": {"electrons_per_atom": 1.8, "centre_eV": -2.49, "lower_mark_eV": -4.0, "upper_mark_eV": -1.1}, "Sn 5s": {"electrons_per_atom": 0.6, "centre_eV": -5.77, "lower_mark_eV": -7.7, "upper_mark_eV": -5.1}, "Sn 5p": {"electrons_per_atom": 0.9, "centre_eV": -3.32, "lower_mark_eV": -3.8, "upper_mark_eV": -1.9}, "O 2p": {"electrons_per_atom": 5.1, "centre_eV": -1.45, "lower_mark_eV": -3.6, "upper_mark_eV": -0.2}}, "shares_within_0.3_eV_of_the_valence_band_top_percent": {"O 2p": 95, "Ca 3d": 2, "Zr 4d": 1, "the rest": 2}, "shares_within_0.3_eV_of_the_conduction_band_bottom_percent": {"Zr 4d": 45, "Sn 5s": 26, "O 2p": 13, "Ca 3d": 4, "the rest": 11}, "shares_of_the_highest_filled_state_percent": {"O 2p": 96, "Ca 3d": 2, "the rest": 2}, "shares_of_the_lowest_empty_state_percent": {"Zr 4d": 45, "Sn 5s": 29, "O 2p": 11, "Ca 3d": 4, "the rest": 10}}, "ground_state": {"method": "r²SCAN", "program": "our DFT code", "energy_above_hull_meV_per_atom": 21, "magnetic_order": "none"}, "notes_on_the_results": {"notes": ["The remaining notes are on the crystal's structure and ground state.", "The crystal lies 21 meV per atom above another structure of this formula, one from our own calculations in space group P2_1/c."]}, "run_times": {"this_property": ["Our DFT code, r²SCAN single point with density of states, 2 runs (10 atoms, 6×6×6 k-mesh, 12×12×12 k-mesh for the density of states): 23 to 29 s each on 16 vCPUs (AMD EPYC).", "Of these, the runs added for the analysis of the shells (methods run: r²SCAN) used 7.7 vCPU-minutes.", "Of these, the runs added for the analysis of the band edges (methods run: r²SCAN) used 6.1 vCPU-minutes.", "A calculation may also rest on runs that weren't added for it."]}}